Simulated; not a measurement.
{"formula": "Tl2CoGeO6", "space_group": "R3", "property": "electric field gradients and quadrupole couplings", "method": {"name": "r²SCAN+U (U = 2.3 eV on Co)", "program": "dft", "known_error": "In our tests on 74 crystals, none a known magnet or with a U, 83 quadrupole couplings lay typically 10% from the measured ones, but small ones can be far off, and in four salts with nearly degenerate d orbitals Fe's Mössbauer splittings were mostly 1.6 to 3 times too large."}, "notes": ["The gradients are for atoms at rest. Vzz is the tensor's principal value of largest size. A coupling is the size of eQVzz/h, for the isotope's tabulated quadrupole moment Q (Stone, IAEA, INDC(NDS)-0833, 2021). A site's number counts its element's sites in the structure's order.", "Spin–orbit coupling is left out, which can move the gradients at and beside Tl. In our tests it moved some heavy elements' by next to nothing, and Bi's in Bi₂Se₃ by over half.", "We haven't compared a gradient at Tl1 and Tl2 with measurement, so the known error doesn't cover it.", "The gradients are those of the magnetic state, whose order, uneven filling of the orbitals or slight distortion can give a site a gradient or an asymmetry that the structure's symmetry forbids. Where it makes a site's atoms differ, the largest is given. An NQR line leaves out the hyperfine field of that order, which would split it.", "The remaining notes are on the crystal's structure and ground state.", "In our tests on oxides, the gap in r²SCAN with a U missed measured ones by 0.5 eV on average, and was about as often too wide as too narrow.", "r²SCAN+U can choose the wrong magnetic order, or give one to a crystal that really has none."], "caution": "Some of these results are doubtful; see the notes after them.", "values": {"sites": {"Tl1": {"Vzz_1e21_V_per_m2": 39.6, "asymmetry": 0.0}, "Tl2": {"Vzz_1e21_V_per_m2": 28.6, "asymmetry": 0.0}, "Co": {"Vzz_1e21_V_per_m2": 9.55, "asymmetry": 0.0, "Vzz_axis": "along c", "isotope": "59Co", "quadrupole_coupling_size_MHz": 96.9, "highest_NQR_line_MHz": 20.8}, "Ge": {"Vzz_1e21_V_per_m2": 0.47, "asymmetry": 0.01, "isotope": "73Ge", "quadrupole_coupling_size_MHz": 2.22, "highest_NQR_line_MHz": 0.37}, "O1": {"Vzz_1e21_V_per_m2": -7.42, "asymmetry": 0.81, "isotope": "17O", "quadrupole_coupling_size_MHz": 4.59, "highest_NQR_line_MHz": 1.25}, "O2": {"Vzz_1e21_V_per_m2": -6.85, "asymmetry": 0.57, "isotope": "17O", "quadrupole_coupling_size_MHz": 4.24, "highest_NQR_line_MHz": 1.2}}}, "structure": {"cell": {"a": 5.396, "c": 13.636}, "sites": [["Tl", "3a", 0, 0, 0], ["Tl", "3a", 0, 0, 0.4994], ["Co", "3a", 0, 0, 0.2334], ["Ge", "3a", 0, 0, 0.7291], ["O", "9b", 0.0113, 0.4011, 0.4689], ["O", "9b", 0.0755, 0.7107, 0.308]], "relaxed_in": "r²SCAN+U (U = 2.3 eV on Co)", "starting_structure": "a calculated one from the Alexandria database"}, "ground_state": {"method": "r²SCAN+U", "program": "dft", "energy_above_hull_meV_per_atom": 47, "magnetic_order": "antiferromagnetic"}, "notes_on_the_results": {"notes": ["By Löwdin's projections, Co's d orbitals hold 7.22 electrons, and dxy + dx²−y² − (dxz + dyz)/2 − dz² is +0.33, with z along the axis of Vzz. These counts move charge from anions to cations, so they compare only between sites with like neighbours, and to about 0.03 electron. A positive imbalance makes Vzz more positive, but uneven p orbitals, which aren't counted, often outweigh it.", "Where the asymmetry is near 1, Vzz's sign and axis say little.", "The remaining notes are on the crystal's structure and ground state.", "The electrons with a U may settle in several states, and this is the lowest that a search found in this cell."]}, "run_times": {"this_property": ["r²SCAN+U single point with electric field gradients (20 atoms, 200 k-points, spin-polarised): 3.2 min on 16 vCPUs (Intel Xeon).", "r²SCAN+U single point (20 atoms, 200 k-points, spin-polarised): 2.8 min on 16 vCPUs (Intel Xeon).", "Together these used 95 vCPU-minutes."]}}